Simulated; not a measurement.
{"formula": "InGe2NbO8", "space_group": "I-4m2", "property": "elastic stiffness", "method": {"name": "r²SCAN, from the stresses under strains of about 1% with the atoms relaxed, at 0 K", "program": "dft", "known_error": "In our tests of r²SCAN on semiconductors and insulators without moments, the bulk modulus was typically 6% from the measured one (167 crystals), and the shear modulus 4%, mostly too high (57)."}, "notes": ["The constants are the independent ones, in Voigt's notation, with x along a and y in the plane of a and b.", "The first three moduli are a polycrystal's, as Hill's means of Reuss's and Voigt's bounds, and they give the sound speeds and the Debye temperature. The hydrostatic bulk modulus is a single crystal's, in the limit of zero pressure. The minimum conductivity is Cahill's estimate of what vibrations alone would carry in the same solid fully disordered, at high temperature, and isn't the crystal's.", "An elastically stable crystal can still have unstable vibrations.", "The remaining notes are on the crystal's structure and ground state.", "In a wide-gap oxide of Ti, V, Nb, Ta, Mo or W, the gap in r²SCAN is typically 0 to 15% below the measured edge of absorption, by our tests."], "values": {"bulk_modulus_GPa": 215, "shear_modulus_GPa": 83.4, "young_modulus_GPa": 222, "poisson_ratio": 0.33, "elastically_stable": true, "elastic_constants_GPa": {"C11": 365, "C12": 94.1, "C13": 149, "C33": 445, "C44": 76.1, "C66": 41.7}, "density_g_per_cm3": 5.82, "hydrostatic_bulk_modulus_GPa": 212, "bulk_modulus_bounds_GPa": [212, 218], "shear_modulus_bounds_GPa": [75.9, 90.9], "universal_anisotropy_index": 1.0, "bulk_over_shear_modulus": 2.58, "young_moduli_along_x_y_z_GPa": [308, 308, 348], "linear_compressibilities_along_x_y_z_per_TPa": [1.85, 1.85, 1.01], "longitudinal_sound_speed_km_per_s": 7.48, "transverse_sound_speed_km_per_s": 3.78, "mean_sound_speed_km_per_s": 4.24, "debye_temperature_K": 561, "minimum_lattice_thermal_conductivity_W_per_m_K": 1.7}, "structure": {"cell": {"a": 6.615, "c": 6.268}, "sites": [["In", "2a", 0, 0, 0], ["Ge", "2b", 0, 0, 0.5], ["Ge", "2c", 0, 0.5, 0.25], ["Nb", "2d", 0, 0.5, 0.75], ["O", "8i", 0.1987, 0, 0.3167], ["O", "8i", 0.3187, 0, 0.9527]], "relaxed_in": "r²SCAN", "starting_structure": "a calculated one from the Alexandria database"}, "ground_state": {"method": "r²SCAN", "program": "dft", "energy_above_hull_meV_per_atom": 97, "magnetic_order": "none"}, "run_times": {"this_property": ["r²SCAN relaxation in a fixed cell for the elastic constants, 2 runs (12 atoms, 5×5×5 k-mesh, 6 steps): 14 to 15 s each on 16 vCPUs (AMD EPYC).", "r²SCAN relaxation in a fixed cell for the elastic constants, 3 runs (12 atoms, 5×5×5 k-mesh): from 8 s (1 step) to 23 s (4 steps) on 4 vCPUs (AMD EPYC), summing to 52 s.", "Together these used 11 vCPU-minutes."]}}